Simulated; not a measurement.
{"formula": "CaLaRh2N2", "space_group": "P-4m2", "property": "plasma frequency and Fermi velocity", "method": {"name": "r²SCAN", "program": "The DFT code and BoltzTraP2 26.3.1", "known_error": "In our tests on 28 metals, its plasma frequencies missed the measured ones by 13% in the median and were mostly too high, most of all in the magnets Fe and FeSn, at 1.7 and 2.6 times the measured."}, "notes": ["BoltzTraP2 interpolated the bands from 450 irreducible k-points. The sums over the Fermi surface are at 300 K, without spin–orbit coupling. The plasma frequency is Drude's, unscreened. All electrons are taken to have one mean free path λ, which isn't calculated. Correlations that make electrons heavier are left out."], "values": {"plasma_frequency_eV": 4.74, "rms_fermi_velocity_1e5_m_per_s": 6.6, "resistivity_times_mean_free_path_1e-16_ohm_m2": 14.8, "lowest_plasma_frequency_eV": 0.97, "highest_plasma_frequency_eV": 5.76, "resistivity_times_mean_free_path_along_best_axis_1e-16_ohm_m2": 10.1, "resistivity_times_mean_free_path_along_worst_axis_1e-16_ohm_m2": 265}, "structure": {"cell": {"a": 3.778, "c": 7.202}, "sites": [["Ca", "1a", 0, 0, 0], ["La", "1d", 0, 0, 0.5], ["Rh", "2f", 0.5, 0.5, 0.2413], ["N", "2g", 0, 0.5, 0.2411]], "relaxed_in": "r²SCAN", "starting_structure": "a calculated one from the Open Quantum Materials Database"}, "ground_state": {"method": "r²SCAN", "program": "dft", "energy_above_hull_meV_per_atom": 0, "magnetic_order": "none"}, "notes_on_the_results": {"notes": ["The plasma frequency is 5.76 eV in the ab plane and 0.97 along c, with a root mean square of 4.74. On their own k-mesh, these sums have 0.34 states per eV and atom at the Fermi level.", "The resistivity times λ is 10.1 × 10⁻¹⁶ Ω m² in the ab plane and 265 along c, with a harmonic mean of 14.8."]}, "run_times": {"this_property": ["r²SCAN single point with band energies, 4 runs (6 atoms, 432 k-points): from 15 s (bands at 84 k-points) to 39 s (bands at 320 k-points) on 4 vCPUs (AMD EPYC), summing to 1.8 min.", "r²SCAN single point with band energies (6 atoms, 432 k-points, bands at 450 k-points): 25 s on 16 vCPUs (AMD EPYC).", "BoltzTraP2, band interpolation and Boltzmann transport, 3 runs (6 atoms, 5 bands): from 7 s (84 irreducible k-points) to 8 s (450 irreducible k-points) on 4 vCPUs (Intel Xeon), summing to 22 s.", "Together these used 15 vCPU-minutes."]}}